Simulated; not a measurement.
{"formula": "CuInTe2", "space_group": "I-42d", "property": "the band gap in LAK, TASK, mTASK or HLE17, semilocal stand-ins for a hybrid", "method": {"name": "a meta-GGA made for gaps, starting from the crystal as relaxed in r²SCAN+rVV10", "program": "VASP 6.6.1", "settings": {"functional": "mTASK"}, "run_in": "mTASK", "in_general": "Each meta-GGA is self-consistent on the ground state's structure and magnetic order, without spin–orbit coupling. In our tests against measured gaps, mean errors for s–p semiconductors and wide-gap insulators were: TASK +0.1 and −0.5 eV, mTASK +0.4 and +0.5, LAK −0.2 and −2.4, HLE17 −0.3 and −1.7, and r²SCAN −0.6 and −2.5. All were low for oxides with empty d shells, and TASK averaged −0.7 in oxides and fluorides. VASP gives the levels, and our own scripts find the band edges. Any check in GPAW calls Libxc through a wrapper of our own for LAK and HLE17, and makes some of its PAW files afresh."}, "structure": {"cell": {"a": 6.199, "c": 12.415}, "sites": [["Cu", "4a", 0, 0, 0], ["In", "4b", 0, 0, 0.5], ["Te", "8d", 0.2156, 0.25, 0.125]], "relaxed_in": "r²SCAN+rVV10", "starting_structure": "a measured one from the Crystallography Open Database"}, "values": {"band_gap_in_mTASK_in_eV": 1.06, "excess_of_the_least_direct_gap_over_the_band_gap_in_mTASK_in_eV": 0}, "notes_on_the_results": {"notes": ["Band gap in mTASK, by VASP, on the structure that r²SCAN+rVV10 gave: 1.06 eV, direct, at Γ.", "Band gap in r²SCAN+rVV10 itself, by our DFT code in the ground state: 0.46 eV, direct, at Γ."]}, "run_times": {"this_calculation": ["VASP, mTASK ground state and band-edge search (8 atoms, 75 k-points): 6.8 min on 16 vCPUs (Intel Xeon)."]}}